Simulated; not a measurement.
{"formula": "KCu3F6", "space_group": "P1", "property": "band gap", "method": {"name": "HSE06, without phonons or spin–orbit coupling", "program": "dft", "known_error": "In our tests HSE06 and r²SCAN disagreed on which magnets are half-metals, as on Co₂MnSi and Co₂FeSi, and we have no test of one spin's gap against measurement."}, "notes": ["HSE06 exaggerates a metal's splitting of the spins, and can make a half-metal of one that really has no such gap, or no moments.", "The calculation keeps the crystal's symmetry, so it could miss a gap that needs orbitals or charges to order, or atoms to pair.", "The remaining notes are on the crystal's structure and ground state.", "Without a U, r²SCAN can turn an insulating oxide or halide with moments into a metal.", "r²SCAN can give a metal moments that are too large, or that the real one lacks, and can choose the wrong order."], "values": {"band_gap_eV": 0.0, "gap_of_one_spin_eV": 4.68, "sizes_of_the_largest_moments_within_atomic_spheres_μB": {"Cu": 0.66}}, "structure": {"cell": {"a": 5.488, "b": 5.529, "c": 5.599, "alpha": 62.68, "beta": 67.34, "gamma": 62.5}, "sites": [["K", "1a", 0, 0, 0], ["Cu", "1a", 0.2292, 0.2226, 0.307], ["Cu", "1a", 0.5466, 0.5168, 0.3916], ["Cu", "1a", 0.7249, 0.7576, 0.7853], ["F", "1a", 0.0775, 0.9192, 0.52], ["F", "1a", 0.3955, 0.515, 0.1277], ["F", "1a", 0.4703, 0.1223, 0.5751], ["F", "1a", 0.545, 0.9195, 0.0952], ["F", "1a", 0.7721, 0.5168, 0.5832], ["F", "1a", 0.9741, 0.4481, 0.0382]], "relaxed_in": "r²SCAN", "starting_structure": "a calculated one from the Alexandria database"}, "ground_state": {"method": "r²SCAN", "program": "dft", "energy_above_hull_meV_per_atom": 94, "band_gap_eV": 0.0, "magnetic_order": "ferromagnetic"}, "notes_on_the_results": {"notes": ["The bands touch, cross or nearly do, so any gap is under 0.05 eV.", "The band edges aren't followed once the gap has closed, so how far the bands overlap or have crossed is unknown.", "It is a half-metal in HSE06: the majority spin has a gap of 4.68 eV, with the Fermi level about 2.8 eV above the gap's lower edge.", "In r²SCAN it is a half-metal too."]}, "run_times": {"this_property": ["HSE06 single point with band energies, 2 runs (10 atoms, 5×5×5 k-mesh, bands at 18 k-points, spin-polarised): 2.1 to 2.2 min each on 16 vCPUs (Intel Xeon).", "PBEsol+U single point, 2 runs (10 atoms, 3×3×3 k-mesh, spin-polarised): 15 s each on 4 vCPUs (Intel Xeon).", "PBEsol+U search for the lowest filling of the orbitals (10 atoms, 3×3×3 k-mesh, spin-polarised, light settings): 37 s on 4 vCPUs (Intel Xeon).", "Together these used 74 vCPU-minutes."]}}